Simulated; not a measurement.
{"formula": "BaCa2In6O12", "space_group": "P-6", "property": "orbital make-up of the electronic states", "method": {"name": "r²SCAN, with Löwdin's projections of the states", "program": "our DFT code", "known_error": "In our tests on 61 crystals, our DFT code and VASP agreed within 0.05 eV on a centre and 1 point on a share nine times in ten, but another choice of orbitals often changes a share by 10 to 60% of itself, and typically moves a centre by 0.1 eV, or by 0.3 for an early metal's d and 0.7 for a metal's p."}, "notes": ["Our DFT code projects the states on free atoms' orbitals, made orthogonal by Löwdin's method, and our own script averages over energy, so counts and shares are approximate.", "A shell's centre is the mean energy of the middle 80% of its filled states, over all its element's atoms, and its marks are the means around their 10% and 90% points. Its count includes its share of the bonds, so a formally empty shell has one too.", "What a shell has below the lowest energy that is counted, as in the 2s bands of N, O and F, is left out, so its count can be short.", "Energies are from the valence-band top, and states are counted down to −12 eV, or −17 for Ba 5p and In 5s. A shell may have gaps between its marks, so its centre is a mean and needn't be a level. Weight in a distant band can pull a mark far out, and the centre too.", "The shares of the highest filled and the lowest empty state are means over any states that are degenerate with them. Those within 0.3 eV can differ, since a flatter band nearby can outweigh that state.", "The empty d shells of Ba and Ca are projected on for the shares, and not for the counts.", "The d shells of Ba and Ca are wide enough to take in part of the neighbours' states, so their weight in the filled states can be too high.", "These states are calculated without spin–orbit coupling, which would split Ba 5p and In 5p.", "The remaining notes are on the crystal's structure and ground state.", "The gap in r²SCAN is typically 20 to 30% too narrow, by our tests."], "caution": "Some of these results are doubtful; see the notes after them.", "structure": {"cell": {"a": 9.907, "c": 3.249}, "sites": [["Ba", "1a", 0, 0, 0], ["Ca", "1c", "1/3", "2/3", 0], ["Ca", "1f", "2/3", "1/3", 0.5], ["In", "3j", 0.005, 0.353, 0], ["In", "3k", 0.3525, 0.3483, 0.5], ["O", "3j", 0.1126, 0.8019, 0], ["O", "3j", 0.5316, 0.3975, 0], ["O", "3k", 0.1304, 0.5285, 0.5], ["O", "3k", 0.2859, 0.1017, 0.5]], "relaxed_in": "r²SCAN", "starting_structure": "a calculated one from the Alexandria database"}, "values": {"filled_shells": {"Ba 5p": {"electrons_per_atom": 5.9, "centre_eV": -10.96, "lower_mark_eV": -12.4, "upper_mark_eV": -10.0}, "In 5s": {"electrons_per_atom": 0.6, "centre_eV": -4.32, "lower_mark_eV": -4.9, "upper_mark_eV": -3.1}, "In 5p": {"electrons_per_atom": 0.8, "centre_eV": -2.53, "lower_mark_eV": -4.0, "upper_mark_eV": -1.2}, "O 2p": {"electrons_per_atom": 5.1, "centre_eV": -1.55, "lower_mark_eV": -4.0, "upper_mark_eV": -0.2}}, "shares_within_0.3_eV_of_the_valence_band_top_percent": {"O 2p": 94, "Ca 3d": 1, "the rest": 4}, "shares_within_0.3_eV_of_the_conduction_band_bottom_percent": {"In 5s": 34, "O 2p": 13, "In 5p": 2, "the rest": 51}, "shares_of_the_highest_filled_state_percent": {"O 2p": 93, "In 5p": 1, "the rest": 6}, "shares_of_the_lowest_empty_state_percent": {"In 5s": 34, "O 2p": 8, "In 5p": 1, "the rest": 56}}, "ground_state": {"method": "r²SCAN", "program": "our DFT code", "energy_above_hull_meV_per_atom": 0, "magnetic_order": "none"}, "notes_on_the_results": {"notes": ["The highest energy at which Ba 5p holds most of the states is −9.95 eV, and the next band begins 4.75 eV above that.", "The rest of the states lies in shells that aren't named, such as most elements' outer s, or in no orbital, as between the atoms. At the conduction-band bottom it is so large that the named shells are a poor description. Most metals' empty p shells aren't projected on, so their neighbours' counts and shares take in part of that weight."]}, "run_times": {"this_property": ["Our DFT code, r²SCAN single point with density of states, 2 runs (21 atoms, 72 k-points, 833-point k-mesh for the density of states): 39 to 49 s each on 16 vCPUs (AMD EPYC).", "Of these, the runs added for the analysis of the shells (methods run: r²SCAN) used 10 vCPU-minutes.", "Of these, the runs added for the analysis of the band edges (methods run: r²SCAN) used 13 vCPU-minutes.", "A calculation may also rest on runs that weren't added for it."]}}